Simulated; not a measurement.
{"formula": "AgPuMo2O8", "space_group": "I-4", "property": "refractive index and optical absorption", "method": {"name": "r²SCAN by independent particles, moved to HSE06's gap, without excitons, local fields, phonons or spin–orbit coupling", "program": "dft", "known_error": "In our test on PbTe, whose gap spin–orbit coupling nearly closes, this method falsely made it a solar cell of 28% efficiency."}, "notes": ["Spin–orbit coupling, which is left out, splits a partly filled f shell, and may change the gap and this spectrum markedly.", "The onsets share the error of HSE06's gap. We have no test on such magnets, and in our tests on four magnetic dioxides of actinides HSE06 missed the measured gap by 0.3 eV on average.", "The remaining notes are on the crystal's structure and ground state.", "A partly filled 5f shell has several states in r²SCAN, and a calculation can end in one that is up to 0.1 eV per atom above the lowest, with another gap and another ranking of the magnetic orders.", "r²SCAN puts the filled 5f levels of plutonium too high and the empty ones too low, so the real gap may be much wider than r²SCAN's, as it was by 1.5 to 2 eV in our tests of three dioxides.", "With spin–orbit coupling a gap in r²SCAN is usually too narrow, so it needn't be nearer the real one than the gap without.", "r²SCAN can choose the wrong magnetic order, or give one to a crystal that really has none."], "caution": "Some of these results are doubtful; see the notes after them.", "values": {"refractive_index_at_long_wavelengths": 2.27, "electronic_permittivity": 5.17, "refractive_index_at_589_nm": 2.42, "refractive_index_at_589_nm_by_polarisation": {"across c": 2.45, "along c": 2.37}, "birefringence_at_long_wavelengths": 0.079, "birefringence_at_589_nm": 0.1, "abbe_number": null, "onset_of_direct_absorption_at_1_per_μm_eV": 2.34, "onset_above_band_gap_eV": 0.04, "onset_of_direct_absorption_at_10_per_μm_eV": 3.11, "direct_absorption_at_589_nm_per_μm": 0, "efficiency_of_an_ideal_solar_cell_0.5_μm_thick_by_direct_absorption_percent": 15.0}, "structure": {"cell": {"a": 5.307, "c": 11.418}, "sites": [["Ag", "2a", 0, 0, 0], ["Pu", "2c", 0, 0.5, 0.25], ["Mo", "2b", 0, 0, 0.5], ["Mo", "2d", 0, 0.5, 0.75], ["O", "8g", 0.1428, 0.2366, 0.4114], ["O", "8g", 0.1568, 0.7383, 0.8323]], "relaxed_in": "r²SCAN", "starting_structure": "a calculated one from the Open Quantum Materials Database"}, "ground_state": {"method": "r²SCAN", "program": "dft", "energy_above_hull_meV_per_atom": 13, "magnetic_order": "ferromagnetic", "kind_of_order_is_decided_in_this_method": false}, "notes_on_the_results": {"notes": ["Spin–orbit coupling takes much of r²SCAN's gap, so this spectrum, which lacks it, may be far from the real one.", "Every transition is moved up by 1.55 eV, which makes the least direct gap 2.32 eV, as in HSE06. That is also its band gap, to within 0.02 eV.", "The transition across r²SCAN's least direct gap, at Γ, is forbidden or nearly so: its Kane energy 2|p|²/m is under 0.01 eV. No transition at that point up to 3.0 eV higher has a mean Kane energy of 1 eV.", "Some polarisation reaches 1 per μm at 2.32 eV, and at 2.44 eV all of them do, a spread of 0.12 eV. By axis, it is first reached at 2.34 eV across c and 2.36 eV along c.", "Up to 9 eV, the mean ε₂, smoothed by 0.1 eV, has peaks of 2.0 at 3.4 eV, 3.9 at 5.2 eV and 6.1 at 6.5 eV.", "The mean index rises by 0.1105 from 656 to 486 nm, for an Abbe number of 12.9, which doesn't count, since the crystal absorbs at or near those wavelengths.", "Sunlight (AM1.5G) offers 8.9 mA/cm² above the band gap of 2.30 eV, of which a film 500 nm thick on a mirror, with no reflection at its front, absorbs 8.1. With only the radiative loss of a perfect absorber with that gap, a film's efficiency would be 15.0%. That is as uncertain as the absorption near the edge.", "The shift exceeds the gap that it corrects, so the strength of the absorption near the edge is uncertain. Where that absorption is strong, the index is uncertain too, even at long wavelengths. In a magnet one shift for all transitions is crude, and those within an ion's own shell, which colour many such crystals, are missing. Its magnetic order, with its orbitals, has less symmetry than the given structure, and so adds to any difference between polarisations. Domains, or warmth, would average that part out. With Pu, spin–orbit coupling could lower the edge by anything from almost nothing to about 1.2 eV, and no value from this spectrum is corrected for that. If p, d or f levels of Pu form a band edge, spin–orbit coupling mixes them, which can brighten a weak or forbidden transition, though not one that parity forbids, and can shrink the spread between polarisations. r²SCAN misplaces the f levels of Pu, so the transitions from or to them are unreliable.", "The order of its spins splits polarisations that the given structure makes alike, so the spread of the onsets is unsure, and the birefringence may owe something to that order.", "The remaining notes are on the crystal's structure and ground state.", "The ground state's moments on plutonium are the spins alone, without the orbital moments that spin–orbit coupling brings. The real moments on plutonium, and their order, may be quite different, or they may vanish.", "The magnetic order is undecided, since the lowest states are too close to rank with confidence.", "A distortion to a lower symmetry strains the crystal by up to 0.3% and shifts atoms by up to 0.03 Å, which is averaged out in the structure that is given."]}, "run_times": {"this_property": ["HSE06 single point with band energies, 2 runs (12 atoms, 45 k-points, bands at 10 k-points, spin-polarised): 4.5 to 5.6 min each on 16 vCPUs (Intel Xeon).", "PBEsol+U single point, 2 runs (12 atoms, 16 k-points, spin-polarised): 13 to 27 s each on 4 vCPUs (Intel Xeon).", "PBEsol+U search for the lowest filling of the orbitals (12 atoms, 16 k-points, spin-polarised, light settings): 41 s on 4 vCPUs (Intel Xeon).", "r²SCAN single point with independent-particle optics, 2 runs (12 atoms, 245 k-points, spin-polarised): 90 s (1 k-point for the optics, 38 empty bands) and 7.1 min (58 empty bands, k·p interpolation between the k-points) on 16 vCPUs (Intel Xeon).", "Together these used 5.1 vCPU-hours."]}}